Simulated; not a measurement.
{"property": "formation energy and charge levels of a defect in a 2D semiconductor or insulator", "host": "monolayer h-BN (honeycomb)", "formula": "BN", "defect": "Sc on a site of B", "symbol": "Sc_B", "series": ["Atoms on a site of B, in monolayer h-BN, with what is put in changing", "Monolayers with Sc on the site of a cation, with the host changing"], "method": "Plane-wave PAW DFT in our DFT code, on a free-standing monolayer that repeats only in its plane, with no symmetry and no vibrations. r²SCAN+rVV10 made 67 rough relaxations in a cell of 50 sites at one k-point, from different sites, remade bonds, random moves and net spins, and from the lowest neutral shapes among 120 relaxations in a learned potential. The search had no starts from the learned potential PET-MAD. In 3,051 other cases its starts gave a neutral form over 0.1 eV (4% of a typical gap) below the other first starts' in 1.0%, and such a form of another defect in 2.4%. That test covered only neutral states. r²SCAN+rVV10 relaxed the lowest few at each charge in the main cell of 162 sites at Γ, and HSE06, which has no dispersion here, relaxed the lowest few of those, and each charge's shape at the next. r²SCAN+rVV10 also tried HSE06's lowest. rev-vdW-DF2 relaxed only r²SCAN+rVV10's lowest, or failing that HSE06's. Each of these three functionals has its own lattice, which is held. Forces were brought under 0.025 eV/Å. The charges from −2 to +2 were tried. The screened hybrid is a single point on HSE06's structure. It is r²SCAN with a share of exact exchange that follows the sheet's calculated screening, from 18% at short range to 100% at long range. Spin–orbit coupling is only in the values that name it, which are single points with any moment along the normal. Each listed charge's lowest state in the main cell was tested by our DFT code's search for lower electronic states. A charged cell is corrected to a lone defect by our own form of the dielectric-slab correction (after Komsa and others, Phys. Rev. X 4, 031044), with r²SCAN+rVV10's static polarisabilities and the far atoms' potentials.", "lab_check_and_known_error": "This kind missed its lab check for levels, sites and ionisation energies, and passed it for the type of doping. The levels were measured by tunnelling in Mo and W dichalcogenides on substrates, while these sheets are free, and are themselves uncertain by 0.1 to 0.35 eV. With spin–orbit shifts added, HSE06's one-electron levels missed 21 measured depths by 0.30 eV on average (14% of the gap, against a mark of 10%), mostly by being shallower, and ordered 87% of clearly different pairs rightly. Its charge transition levels missed 12 by 0.29 eV (15%), the screened hybrid's by 0.27 (14%), and both ordered only 55% rightly. HSE06 had the measured type of doping in 24 of 26 cases, and the site, shape or spin in 10 of 14, some of them measured on thicker crystals, and two hosts' ionisation energies missed by 3% on average. Before doubtful measurements were set aside those were 25 of 29, 10 of 15 and, for three hosts, 6%. No formation energy was checked against a measurement. In r²SCAN+rVV10, and mostly in Mo and W dichalcogenides, a cell about twice as large moved formation energies and levels by 0.02 eV on average (under 1% of the mean energy or gap), though a shallow carrier's can move by 0.2. In that functional VASP repeated 49 formation energies to 0.02 eV on average (0.7% of their mean size), and 99 levels to under 0.01 eV (0.3% of the gap). In 59 cases from across this kind, a search with three times the starts found an HSE06 state that was over 0.1 eV lower (4% of a typical gap) at 10 of 195 charges, by up to 0.85 eV, though at none in a Mo or W dichalcogenide.", "definitions": "A defect counts as named while its guests stay near their sites and no other atom leaves its own by most of a bond. Other defects of the same atoms, such as swaps, weren't searched in full. Charge transition levels are thermodynamic, between the lowest shapes and spins found at each charge, and include the weakly screened energy of charging a sheet in vacuum. Of the band gaps, only the screened hybrid's and G₀W₀'s have that energy too, so a level just beyond another method's edge (a negative depth) can be inside a free sheet's gap. The screened hybrid's depths can be a few tenths of an eV too large, as its gap is mostly wider than G₀W₀'s and lacks spin–orbit coupling. A substrate or a dielectric would narrow the gap, and make donors and acceptors shallower. A carrier spreads over the cell if its mean weight on the outer half of the atoms is over 60% of that on all. A charge that is only such a carrier isn't counted, and a method that doesn't hold a charge has no value for its levels. A defect that is positive at mid-gap acts as a donor, and one that is negative as an acceptor, while a neutral one may still be a deep trap. There two charges are given where a level lies within 0.1 eV, and a neutral defect's spread carrier counts as given up. The screening length is 2π times the in-plane polarisability. One-electron levels are Kohn–Sham eigenvalues above that method's valence band, aligned by the far atoms with no charge correction. They're among the ten bands on either side of the last filled one, less those that spread over the cell. Without spin or spin–orbit coupling each holds two electrons. HSE06's solid reservoirs have r²SCAN+rVV10's cells, which are scaled to its own minimum unless they hold layers, chains or molecules. In a limit that is rich in one of the host's elements, the monolayer sets the other's, and no further compound is considered. A method in which the monolayer is unstable against its elements has no such limits. Heights count from the bent sheet, and nearest atoms are in Å from the defect's middle, with z along the normal. Moments are Hirshfeld's. A small v is a vacancy.", "notes": ["The bottom of this sheet's conduction band is a weakly bound state near the vacuum level, so depths from it are less sure.", "Sc_B(-1) bends or strains the whole cell, so its energy depends on the cell's size.", "At the charge +2, r²SCAN+rVV10 didn't hold a further hole at the defect.", "At the charge +1, HSE06 didn't hold a further hole at the defect.", "At the charge -2, HSE06 didn't hold a further electron at the defect."], "host_values": {"lattice_constants_Å": {"HSE06": [2.495], "r²SCAN+rVV10": [2.499], "rev-vdW-DF2": [2.509]}, "bonds_in_HSE06_Å": {"B–N": [1.44]}, "band_gap_eV": {"HSE06": 5.67, "screened hybrid": 7.72, "r²SCAN+rVV10": 5.21, "rev-vdW-DF2": 4.36, "r²SCAN+rVV10 with spin–orbit coupling": 5.21, "G₀W₀ from r²SCAN, on HSE06's structure": 7.34}, "valence_band_from_the_vacuum_eV": {"HSE06": -6.57, "screened hybrid": -7.85, "r²SCAN+rVV10": -6.04, "rev-vdW-DF2": -5.97, "r²SCAN+rVV10 with spin–orbit coupling": -6.04}, "static_screening_length_in_r²SCAN+rVV10_Å": 8.6, "formation_energy_eV_per_formula_unit": {"HSE06": -2.67, "r²SCAN+rVV10": -2.69, "rev-vdW-DF2": -2.55}}, "formation_energy_when_neutral_eV": {"caution": "Some of these results are doubtful; see the notes after them.", "from hcp Sc and α-B": {"HSE06": 2.55, "r²SCAN+rVV10": 2.43, "rev-vdW-DF2": 2.38}, "on the two limits": "They are lower bounds, since a guest's own compounds with the host's elements may form first, which can raise them by several eV.", "B-rich, with Sc from hcp Sc": {"HSE06": 2.55, "r²SCAN+rVV10": 2.43, "rev-vdW-DF2": 2.38}, "N-rich, with Sc from hcp Sc": {"HSE06": -0.12, "r²SCAN+rVV10": -0.26, "rev-vdW-DF2": -0.17}, "notes_on_the_results": {"caution": ["The defect bends or strains the whole cell, so its energies depend on the cell's size, and a substrate would change them."]}}, "charge_with_the_Fermi_level_at_mid_gap": {"HSE06": "0", "screened hybrid": "0", "r²SCAN+rVV10": "0", "rev-vdW-DF2": "0"}, "charges_stable_within_the_gap": {"HSE06": [0, -1], "screened hybrid": [0, -1]}, "charge_transition_levels": [{"transition": "(0/-1)", "caution": "Some of these results are doubtful; see the notes after them.", "from_the_vacuum_eV": {"HSE06": -1.75, "screened hybrid": -1.81, "r²SCAN+rVV10": -1.75, "rev-vdW-DF2": -1.9, "r²SCAN+rVV10 with spin–orbit coupling": -1.75}, "above_the_valence_band_eV": {"HSE06": 4.82, "screened hybrid": 6.03, "r²SCAN+rVV10": 4.29, "rev-vdW-DF2": 4.07, "r²SCAN+rVV10 with spin–orbit coupling": 4.29}, "below_the_conduction_band_eV": {"HSE06": 0.85, "screened hybrid": 1.69, "r²SCAN+rVV10": 0.92, "rev-vdW-DF2": 0.29, "r²SCAN+rVV10 with spin–orbit coupling": 0.92}, "notes_on_the_results": {"caution": ["In HSE06, the screened hybrid, r²SCAN+rVV10, rev-vdW-DF2 and r²SCAN+rVV10 with spin–orbit coupling electrons reach far into the cell's vacuum, so that state may not be bound."]}}], "agreement_of_the_methods": "HSE06, r²SCAN+rVV10 and rev-vdW-DF2 agree on the sign of the formation energy from the elements, and span 0.17 eV, or 7% of the largest. HSE06, screened hybrid, r²SCAN+rVV10 and rev-vdW-DF2 agree on its charge at mid-gap. From the vacuum, the 4 functionals' (0/-1) levels span 0.15 eV, or 3% of HSE06's gap.", "states": [{"charge": 0, "method": "HSE06", "net_spin_μB": 0, "structure": "One Sc lies 1.30 Å along the normal from a site of B, with 3 N at 1.94 Å and 6 B at 2.91 Å. The sheet bends by 0.8 Å across the cell.", "Bader_charges_e": ["Sc +1.88"], "one_electron_levels_in_the_gap_eV": {"HSE06": ["4.12: empty, 81% on Sc, 13% on N, 6% on B", "5.44 (×2): empty, 55% on Sc, 26% on N, 19% on B"], "r²SCAN+rVV10 with spin–orbit coupling": ["3.73 (×2): empty", "4.65 (×4): empty", "4.98 (×4): empty", "5.05 (×2): empty"]}, "nearest_atoms": ["Sc 0.00 0.00 2.09", "N 1.42 -0.82 1.04", "N 0.00 1.64 1.04", "N -1.42 -0.82 1.04", "B 1.29 -2.19 0.68", "B 2.55 -0.02 0.67", "B 1.25 2.22 0.68", "B -1.30 -2.19 0.68", "B -1.25 2.22 0.69", "B -2.55 -0.02 0.68", "N 2.50 1.44 0.63", "N 0.00 -2.89 0.64", "N -2.50 1.44 0.65"]}, {"charge": -1, "method": "HSE06", "net_spin_μB": 1, "structure": "One Sc lies 1.41 Å along the normal from a site of B, with 3 N at 2.00 Å and 6 B at 2.95 Å. The sheet bends by 0.9 Å across the cell.", "largest_moments_μB": ["Sc 0.88"], "Bader_charges_e": ["Sc +1.20"], "one_electron_levels_in_the_gap_eV": {"HSE06": ["0.28: up, filled, 86% on N, 11% on B", "0.67 (×2): up, filled, 80% on N, 15% on B", "4.42: up, filled, 83% on Sc, 11% on N, 6% on B", "0.28: down, filled, 86% on N, 11% on B", "0.67 (×2): down, filled, 81% on N, 15% on B"], "r²SCAN+rVV10 with spin–orbit coupling": ["0.29 (×2): filled", "0.70 (×4): filled", "4.05: filled", "5.17: empty"]}, "charge_correction_eV": 1.02, "nearest_atoms": ["Sc 0.00 0.00 2.27", "N 1.42 -0.82 1.12", "N 0.00 1.64 1.12", "N -1.42 -0.82 1.12", "B -1.24 2.21 0.76", "B 1.29 -2.18 0.76", "B 2.53 -0.03 0.76", "B 1.24 2.21 0.76", "B -2.53 -0.03 0.76", "B -1.29 -2.18 0.76", "N 2.50 1.44 0.71", "N -2.50 1.44 0.71", "N 0.00 -2.89 0.71"]}], "run_times": ["r²SCAN+rVV10 single point in our DFT code (50 atoms): 9 s on 4 vCPUs (AMD EPYC).", "r²SCAN+rVV10 rough relaxations of the search, up to eight in turn, in our DFT code, 15 runs (50 atoms): 27 to 2,111 s each on 4 vCPUs (AMD EPYC 9755).", "relaxations with a learned potential, and not DFT (50 atoms): 3 s on one shared H100.", "r²SCAN+rVV10 single point in our DFT code, 4 runs (162 atoms): 28 to 117 s each on 16 vCPUs (AMD EPYC, AMD EPYC 9755, Intel Xeon 6975P-C).", "r²SCAN+rVV10 relaxation in our DFT code, 5 runs (162 atoms): 194 to 2,043 s each on 16 vCPUs (AMD EPYC 9755, Intel Xeon 6975P-C).", "HSE06 single point in our DFT code (162 atoms): 16 s on one H200.", "HSE06 relaxation in our DFT code, 4 runs (162 atoms): 16 to 29 s each on one H100.", "HSE06 search for a lower electronic state in our DFT code, 3 runs (162 atoms): 35 to 137 s each on one H100.", "r²SCAN+rVV10 search for a lower electronic state in our DFT code, 3 runs (162 atoms): 247 to 3,965 s each on 16 vCPUs (AMD EPYC 9755).", "screened hybrid single point in our DFT code (162 atoms): 33 s on one H200.", "screened hybrid single point with a search for a lower electronic state in our DFT code, 2 runs (162 atoms): 41 to 97 s each on one H100.", "rev-vdW-DF2 single point in our DFT code (162 atoms): 27 s on 16 vCPUs (AMD EPYC).", "rev-vdW-DF2 relaxation with a search for a lower electronic state in our DFT code, 2 runs (162 atoms): 151 to 215 s each on 16 vCPUs (AMD EPYC 9755, Intel Xeon 6975P-C).", "r²SCAN+rVV10 spin–orbit single point in our DFT code (162 atoms): 14 s on one H200.", "r²SCAN+rVV10 spin–orbit single point with a search for a lower electronic state in our DFT code, 2 runs (162 atoms): 19 to 25 s each on one H100."]}